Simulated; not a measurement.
{"subject": "Zn₂SnO₄ with Ga on 3.12% of the Zn sites (7.7×10²⁰ cm⁻³)", "series": ["Dopants on 3.12% of the Zn sites of Zn₂SnO₄ (7.7×10²⁰ cm⁻³)", "Ga on Zn in Zn₂SnO₄"], "host": {"name": "Zn₂SnO₄", "space_group": "P4_122", "conventional_vectors_ang": {"a": [6.133, 0.0, 0.0], "b": [0.0, 6.133, 0.0], "c": [0.0, 0.0, 8.615]}, "about": "Its lattice was relaxed beforehand in our DFT code, with r²SCAN. It's an inverse spinel with its octahedral Zn and Sn ordered.", "conduction_edge_at": "Γ", "valence_edge_at": "0.56 of the way from Γ to Z"}, "cell": {"about": "One neutral dopant in a periodic cell with the undoped lattice, so the dopants form an ordered array, all of them substitutional, with no pairs, clusters or compensating defects. It doesn't show whether so much can be dissolved, or how much of it would be active in a real sample. In particular, one neutral dopant can't form a negative DX centre by taking another's electron.", "formula": "Zn31Sn16O64Ga", "nearest_dopants_apart_ang": 12.2, "vectors_ang": [[6.133, 6.133, 8.615], [6.133, -6.133, -8.615], [-6.133, 6.133, -8.615]]}, "structure": {"method": "r²SCAN in VASP 6.6.1 (our patched build), on a k-mesh of 3×3×3, through Γ, with our own optimiser. PBEsol first relaxed 12 starts with no symmetry in a cell of 56 atoms: the dopant on each of the 2 distinct sites, and on the best one or two, with its neighbours moved out or in, with a bond broken in either of two ways, and shaken. r²SCAN then relaxed the lowest few there, each with the symmetry that it nearly had, and the best once more with no symmetry and a bond stretched. The lowest, and up to three others that might be lower at this concentration, were then relaxed in this cell. A form with less symmetry is taken only if it's lower by about 0.03 eV. In r²SCAN, a dopant whose valence differs from the replaced atom's began with a moment, and unless one is given lost it, or was lower without it. A hybrid's own relaxation, which wasn't run, might trap a carrier that this leaves free.", "site": "Zn 4a, beside 6 O", "point_group": "2", "keeps_the_site's_symmetry": true, "dopant's_move_ang": 0.04, "bonds_ang": ["O 1.967", "O 1.967", "O 2.006", "O 2.006", "O 2.087", "O 2.087"], "the_replaced_atom's_bonds_ang": ["O 2.049", "O 2.049", "O 2.109", "O 2.109", "O 2.211", "O 2.211"], "atoms_near_the_dopant_ang": ["Ga 0.000 0.000 0.000", "O 1.477 -1.298 -0.028", "O -1.478 -1.299 0.028", "O 0.039 0.143 -2.001", "O -0.039 0.143 2.001", "O 1.494 1.455 -0.069", "O -1.494 1.455 0.069", "Zn 1.398 -1.426 -2.179", "Zn -1.398 -1.426 2.179", "Sn -3.077 0.007 0.001", "Sn 3.077 0.007 -0.001", "Sn 1.439 1.654 -2.167", "Sn -1.439 1.654 2.167", "Zn -1.547 -2.985 -1.087", "Zn 1.547 -2.985 1.087", "O 2.912 0.149 -2.066", "O -2.912 0.149 2.066", "Zn 1.570 0.135 3.232", "Zn -1.570 0.135 -3.232", "Zn 1.553 3.168 1.088", "Zn -1.553 3.169 -1.088", "O -0.067 -2.973 2.208", "O 0.067 -2.973 -2.208", "O 3.201 0.154 2.063", "O -3.201 0.154 -2.063", "O 0.061 3.142 -2.211", "O -0.061 3.142 2.211"], "other_forms": [{"energy_over_it_eV": 0.26, "site": "Zn 4c, beside 4 O", "point_group": "2", "keeps_the_site's_symmetry": true, "dopant's_move_ang": 0.01, "bonds_ang": ["O 1.878", "O 1.878", "O 1.908", "O 1.908"]}], "notes": ["Another site or form lies close, and the other methods might prefer it."]}, "lattice_strain": {"method": "r²SCAN in VASP 6.6.1 (our patched build): the doped cell's stress, less the undoped cell's and corrected for the plane waves' cutoff and the forces left on its atoms, over the host's stiffness. This is the strain that would free the cell, to first order, averaged over the dopant's orientations. It includes the free carriers' own effect. The bands below are at the undoped lattice, and the gap's further change is the undoped host's under this strain, in r²SCAN.", "known_error": "Against measured lattices, for 17 dopants in Si, Ge, diamond, GaAs, GaSb and two oxides, the median error in the strain over the dopants' density was 0.25 Å³, or 9%, with every sign right, which passed our check. In those oxides, Nb's in SrTiO₃ was 1% too large, and Sn's in In₂O₃ 37% too small. It has no layered host.", "mean_linear_strain_percent": 0.089, "by_axis_percent": {"across c": 0.068, "along c": 0.133}, "linear_strain_over_the_dopants'_density_ang3": 1.16, "gap's_further_change_eV": -0.012}, "bands": {"method": "Each method is a self-consistent run in VASP 6.6.1 (our patched build) on the structure above, with a Gaussian smearing of 0.08 eV and no spin–orbit coupling. Our own script unfolds its orbitals by projecting them on the host's Bloch states. A doped cell's band edge is where most of the weight of the host's edge state has gone, so the dopant's own states may lie in the gap beyond it. Where the dopant splits degenerate states, an edge or valley is the mean of those that fold onto one k-point of the cell. Changes are from the same cell with no dopant, and an edge's own shift is against the mean potential at the cores of the host's atoms beyond the dopant's neighbours. A share on an atom is that of the weight within all the atoms' spheres. Carriers count as free where over half of their orbital (or 35%, if that gives a whole number of them) lies on the host's few states nearest the edge, or nearly all on its nearest dozen, and the edge itself holds some. Two filled orbitals that share one such state evenly count as one. The plane waves reach 430 eV, with the PAW files Ga_d_GW, O_GW, Sn_d and Zn_GW. The undoped host's Fermi surface for that many carriers comes from fine k-meshes of its primitive cell, in the same method, at 0 K, and gives the rigid bands' values. The unfolded band's shift and slope at one pair of k-points then give the values with the dopant, and those with the same carriers in a uniform background in its place. Those points lie away from the array's Bragg planes, on HSE06's surface for the nearest of 0.5, 1, 2 or 3 carriers in the cell. An ordered array also slows an orbital just by mixing in the host's states that it folds nearby, as a random alloy wouldn't. So the slope is divided by that which the same mixture of up to 14 of the nearest would have in the rigid bands. The Fermi level and the edges keep the array's repulsion between those states, except among nearly level ones, whose mean is taken. The optical mass is ne²/ε₀ωp², with ωp unscreened, so a measured plasma edge lies lower by about √ε∞. It has no enhancement by phonons. None of these functionals has the carriers' dynamical screening, which narrows a real doped crystal's gap, and only the hybrid has part of their exchange. The absorption edge is the lowest vertical transition that the carriers don't block, whether or not it's allowed, with no excitons or band tails. The band that holds no carriers is taken to shift as its edge does. The array folds host states near the conduction edge onto each other, and the dopant's self-consistent potential mixes them. The scattering potential is the root-mean-square matrix element between those that first become nearly level, about 1.11 eV from the edge and 0.63 Å⁻¹ apart, times the cell's volume. Where a second band is nearly level at the same wavevector, the mean includes the element with it too, which may be zero by symmetry. In the Born approximation the rate of scattering between them goes as its square. It isn't a mobility, and says nothing of scattering between other states. It's left out where the dopant mixes them strongly with further levels.", "known_error": "The masses missed our check against measured plasma energies: for 10 pairs of host and dopant, HSE06's median error was 32%, and the meta-GGAs' 19 to 34%. In HSE06, Mo in In₂O₃ got no mass, and counts as a miss. P in Ge was within 1%, Sn in In₂O₃ about 10% too light, C in GaAs 45% too heavy, and Nb in SrTiO₃ 65% too light. Two labs' masses for Al in ZnO themselves differ by a factor of 1.8. The rise of the absorption edge, or of the Fermi level over the valence edge, missed our check: for 10 donors in oxides and GaN, HSE06's was always above the measured one, by a median of 0.24 eV, or 82%, and the meta-GGAs' by 0.23 to 0.29 eV. It had the right order in 39 of the 41 pairs of one lab's samples that differ by over 0.05 eV. The gap's narrowing by carriers missed our check: for Si in β-Ga₂O₃ and Zn in GaAs, HSE06 gave only about 12% of that inferred from measurements, and the meta-GGAs about 5%. In our tests on F in ZnO and Al in Si, a cutoff of 620 eV with finer grids moved the meta-GGAs' change of gap, Fermi level and mass by at most 1%. For Al in 54 atoms of Si, a finer k-mesh moved HSE06's by 3%, 1% and under 1%. The array's shape matters. For 147 dopants in two shapes of cell, scaled to one concentration, r²SCAN's change of gap differed by a median of 0.012 eV (28% of it), and for one in ten by over 0.04 eV, or more than its own size. Between two shapes of cell, for 120 donors and acceptors in r²SCAN, the dopant's effect on the Fermi level differed by a median of 0.006 eV (2% of its depth), and for one in ten by over 0.04 eV (9%). Its effect on the mass differed by under 4% of the mass for nine in ten. ", "r²SCAN, a meta-GGA": {"k_mesh": "3×3×3, through Γ", "spin": "It was run without spin.", "outcome": "Each dopant gives 1 free electron to the host's conduction band, or 7.7×10²⁰ cm⁻³.", "undoped_gap_eV": 2.006, "gap_change_eV": -0.05, "conduction_edge": {"shift_eV": -0.071, "weight_kept_percent": 99, "on_the_dopant_percent": 1.4}, "valence_edge": {"shift_eV": -0.022, "weight_kept_percent": 92, "on_the_dopant_percent": 0.0}, "free_electrons": {"with_the_dopant": {"fermi_level_above_the_conduction_edge_eV": 0.968, "fermi_level_above_the_valence_edge_eV": 2.925, "absorption_edge's_rise_eV": 0.911, "optical_mass_in_electron_masses": 0.398, "unscreened_plasma_energy_eV": 1.63}, "undoped_in_a_uniform_background": {"gap_change_eV": -0.01, "fermi_level_above_the_conduction_edge_eV": 0.969, "absorption_edge's_rise_eV": 0.952, "optical_mass_in_electron_masses": 0.398, "unscreened_plasma_energy_eV": 1.64}, "undoped_with_rigid_bands": {"fermi_level_above_the_conduction_edge_eV": 0.966, "absorption_edge's_rise_eV": 0.959, "optical_mass_in_electron_masses": 0.399, "optical_mass_by_axis": {"across c": 0.396, "along c": 0.403}, "unscreened_plasma_energy_eV": 1.63, "states_at_the_fermi_level_per_eV_cm3": 1.5e+21}, "rigid_bands'_change_with_spin_orbit_coupling": {"fermi_level's_depth_eV": 0.0, "optical_mass_percent": 0}}, "band_at_the_fermi_surface": {"slope_over_the_undoped_band's": 1.0, "with_only_the_seven_nearest_put_down_to_the_array": 1.0, "with_the_array's_own_slowing": 1.0, "weight_kept_percent": 99, "on_the_dopant_percent": 1.1, "mostly_in_its_shell": "s", "on_the_replaced_atom_when_undoped_percent": 0.6}, "scattering_potential_for_electrons_eV_ang3": 46.0}, "TASK, a meta-GGA made for band gaps": {"k_mesh": "3×3×3, through Γ", "spin": "It was run without spin.", "outcome": "Each dopant gives 1 free electron to the host's conduction band, or 7.7×10²⁰ cm⁻³.", "undoped_gap_eV": 2.894, "gap_change_eV": -0.07, "conduction_edge": {"shift_eV": -0.093, "weight_kept_percent": 99, "on_the_dopant_percent": 1.4}, "valence_edge": {"shift_eV": -0.023, "weight_kept_percent": 92, "on_the_dopant_percent": 0.0}, "free_electrons": {"with_the_dopant": {"fermi_level_above_the_conduction_edge_eV": 0.89, "fermi_level_above_the_valence_edge_eV": 3.713, "absorption_edge's_rise_eV": 0.809, "optical_mass_in_electron_masses": 0.415, "unscreened_plasma_energy_eV": 1.6}, "undoped_in_a_uniform_background": {"gap_change_eV": -0.028, "fermi_level_above_the_conduction_edge_eV": 0.893, "absorption_edge's_rise_eV": 0.855, "optical_mass_in_electron_masses": 0.414, "unscreened_plasma_energy_eV": 1.6}, "undoped_with_rigid_bands": {"fermi_level_above_the_conduction_edge_eV": 0.888, "absorption_edge's_rise_eV": 0.878, "optical_mass_in_electron_masses": 0.416, "optical_mass_by_axis": {"across c": 0.414, "along c": 0.421}, "unscreened_plasma_energy_eV": 1.6, "states_at_the_fermi_level_per_eV_cm3": 1.6e+21}}, "band_at_the_fermi_surface": {"slope_over_the_undoped_band's": 1.0, "with_only_the_seven_nearest_put_down_to_the_array": 1.0, "with_the_array's_own_slowing": 1.0, "weight_kept_percent": 99, "on_the_dopant_percent": 1.2, "mostly_in_its_shell": "s", "on_the_replaced_atom_when_undoped_percent": 0.5}, "scattering_potential_for_electrons_eV_ang3": 54.0}, "LAK, a meta-GGA made for gaps and bonding": {"k_mesh": "3×3×3, through Γ", "spin": "It was run without spin.", "outcome": "Each dopant gives 1 free electron to the host's conduction band, or 7.7×10²⁰ cm⁻³.", "undoped_gap_eV": 2.267, "gap_change_eV": -0.048, "conduction_edge": {"shift_eV": -0.069, "weight_kept_percent": 99, "on_the_dopant_percent": 1.4}, "valence_edge": {"shift_eV": -0.021, "weight_kept_percent": 92, "on_the_dopant_percent": 0.0}, "free_electrons": {"with_the_dopant": {"fermi_level_above_the_conduction_edge_eV": 0.946, "fermi_level_above_the_valence_edge_eV": 3.166, "absorption_edge's_rise_eV": 0.892, "optical_mass_in_electron_masses": 0.399, "unscreened_plasma_energy_eV": 1.63}, "undoped_in_a_uniform_background": {"gap_change_eV": -0.004, "fermi_level_above_the_conduction_edge_eV": 0.947, "absorption_edge's_rise_eV": 0.937, "optical_mass_in_electron_masses": 0.399, "unscreened_plasma_energy_eV": 1.63}, "undoped_with_rigid_bands": {"fermi_level_above_the_conduction_edge_eV": 0.945, "absorption_edge's_rise_eV": 0.939, "optical_mass_in_electron_masses": 0.399, "optical_mass_by_axis": {"across c": 0.398, "along c": 0.403}, "unscreened_plasma_energy_eV": 1.63, "states_at_the_fermi_level_per_eV_cm3": 1.5e+21}}, "band_at_the_fermi_surface": {"slope_over_the_undoped_band's": 1.0, "with_only_the_seven_nearest_put_down_to_the_array": 1.0, "with_the_array's_own_slowing": 1.0, "weight_kept_percent": 99, "on_the_dopant_percent": 1.2, "mostly_in_its_shell": "s", "on_the_replaced_atom_when_undoped_percent": 0.6}, "scattering_potential_for_electrons_eV_ang3": 48.0}, "no_result": {"HSE06": "It wasn't run in this cell."}, "agreement": "The methods agree on the number of free carriers. At the undoped lattice the gap narrows in r²SCAN, TASK and LAK. Against the rigid bands', the optical mass changes by no more than 8% in r²SCAN, TASK and LAK."}, "run_times": ["PBEsol relaxation of a doped cell in VASP, 12 runs (56 atoms): 289 to 727 s each on 8 vCPUs (AMD EPYC).", "r²SCAN relaxation of a doped cell in VASP, 5 runs (56 to 112 atoms): 1,283 to 7,522 s each on 32 vCPUs (AMD EPYC, Intel Xeon).", "r²SCAN bands of the doped cell in VASP (112 atoms): 1,575 s on 32 vCPUs (AMD EPYC).", "r²SCAN bands of the undoped cell in VASP (112 atoms): 1,622 s on 32 vCPUs (AMD EPYC).", "r²SCAN bands of the undoped cell with carriers in a uniform background in VASP (112 atoms): 1,968 s on 32 vCPUs (AMD EPYC).", "TASK bands of the doped cell in VASP (112 atoms): 1,733 s on 32 vCPUs (Intel Xeon).", "TASK bands of the undoped cell in VASP (112 atoms): 1,733 s on 32 vCPUs (Intel Xeon).", "TASK bands of the undoped cell with carriers in a uniform background in VASP (112 atoms): 1,496 s on 32 vCPUs (Intel Xeon).", "LAK bands of the doped cell in VASP (112 atoms): 1,783 s on 32 vCPUs (AMD EPYC).", "LAK bands of the undoped cell in VASP (112 atoms): 1,839 s on 32 vCPUs (AMD EPYC).", "LAK bands of the undoped cell with carriers in a uniform background in VASP (112 atoms): 2,019 s on 32 vCPUs (AMD EPYC).", "r²SCAN stress of the doped cell in VASP (112 atoms): 3,605 s on 32 vCPUs (Intel Xeon).", "r²SCAN stress of the undoped cell in VASP (112 atoms): 1,840 s on 32 vCPUs (Intel Xeon)."]}